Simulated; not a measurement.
{"formula": "Sr2BiSbO6", "space_group": "Pn-3", "property": "Mössbauer parameters", "of": {"nucleus": "121Sb"}, "method": {"name": "r²SCAN", "program": "dft", "known_error": "In our tests its isomer shifts missed 16 measured ones by 0.5 mm/s on average, and its quadrupole couplings missed 83 measured ones of various elements, three of them Sb's, by 10% in the median."}, "notes": ["The parameters are for atoms at rest. Velocities are for the γ ray of 37.13 keV. The coupling is eQVzz, for the ground level's tabulated quadrupole moment Q of −543 mb (Stone, IAEA, INDC(NDS)-0833, 2021).", "The isomer shift is against InSb, from the density at the nucleus by a straight line that is fitted to the measured shifts of 16 sites. In our tests that line put InSb itself at +0.47 mm/s, and not at zero. How well it ranks similar crystals hasn't been tested.", "Spin–orbit coupling is left out, which can move the gradients at and beside Bi and Sb. In our tests it moved some heavy elements' by next to nothing, and Bi's in Bi₂Se₃ by over half.", "The remaining notes are on the crystal's structure and ground state.", "With spin–orbit coupling a gap in r²SCAN is usually too narrow, so it needn't be nearer the real one than the gap without."], "caution": "The crystal's structure or ground state is in some doubt; see the notes after the results.", "structure": {"origin_choice": 2, "cell": {"a": 8.415}, "sites": [["Sr", "2a", 0.25, 0.25, 0.25], ["Sr", "6d", 0.25, 0.75, 0.75], ["Bi", "4b", 0, 0, 0], ["Sb", "4c", 0.5, 0.5, 0.5], ["O", "24h", 0.0348, 0.5423, 0.7695]], "relaxed_in": "r²SCAN", "starting_structure": "a calculated one from the Materials Project"}, "values": {"sites": {"Sb": {"isomer_shift_mm_per_s": 7.73, "quadrupole_coupling_mm_per_s": 0.05, "Vzz_1e21_V_per_m2": -0.109, "asymmetry": 0, "Vzz_axis": "along ⟨111⟩"}}}, "ground_state": {"method": "r²SCAN", "program": "dft", "energy_above_hull_meV_per_atom": 41, "magnetic_order": "none"}, "notes_on_the_results": {"notes": ["By Löwdin's projections, Sb's valence shell holds 0.96 s and 1.79 p electrons, of which the p orbital along the axis of Vzz holds 0.60 electrons, and the two across it 0.60 each on average. These counts move charge from anions to cations, so they compare only between sites with like neighbours, and to about 0.03 electron. In our tests an imbalance of under 0.2 electron followed the gradient poorly. In a few test crystals an s electron was worth about −19 mm/s of shift, and a p electron +1.", "The remaining notes are on the crystal's structure and ground state.", "Another structure of this formula, one from Alexandria in space group P2_1/c, lies 37 meV per atom below the crystal.", "The ground state's band edges weren't searched for again with spin–orbit coupling, so its gap with that may be too wide.", "Without spin–orbit coupling, a wide gap in r²SCAN of an oxide of Bi is typically within about 10% of the measured edge of absorption."]}, "run_times": {"this_property": ["r²SCAN single point with electric field gradients (40 atoms, 5×5×5 k-mesh): 12 s on 16 vCPUs (Intel Xeon).", "r²SCAN single point (40 atoms, 5×5×5 k-mesh): 22 s on 16 vCPUs (Intel Xeon).", "Together these used 9.1 vCPU-minutes."]}}